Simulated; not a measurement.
{"material": "amorphous Si₆₆Al₁₂P₁₂Y₁₀ oxide", "nominal_atomic_percent": {"Al": 4.07, "O": 66.1, "P": 4.07, "Si": 22.37, "Y": 3.39}, "how_its_cells_were_made": "The learned potential PET-MAD-S 1.6 cooled 6 melts of about 102 atoms (starting temperature 4100 to 4400 K) at 89 to 97 K/ps, with its pressure corrected to DFT's, to 45% of their starting temperature, and then to 300 K in a few ps. VASP, in r²SCAN+rVV10 without spin, then relaxed each glass's atoms and volume at 0 K. Springs kept the hot anions from pairing. So fast a quench leaves more disorder than a real glass has, and the composition may really crystallise or unmix.", "cell": "Number 5 of 6. One cell's values scatter about the glass's.", "atoms_in_the_cell": {"Al": 4, "O": 68, "P": 4, "Si": 23, "Y": 4}, "structure": {"method": "A learned potential's quench, last relaxed in r²SCAN+rVV10 by our DFT code.", "cubic_cell_side_angstrom": 11.323, "positions_angstrom": {"Al": [[11.28, 2.35, 6.24], [9.76, 9.3, 9.26], [3.29, 6.3, 1.25], [6.07, 5.48, 2.43]], "O": [[11.24, 3.81, 5.21], [3.73, 5.46, 5.3], [4.26, 7.65, 0.79], [5.52, 6.1, 7.19], [10.03, 7.6, 9.81], [3.81, 1.79, 8.05], [2.48, 9.83, 8.38], [2.62, 0.14, 6.33], [9.08, 1.08, 9.11], [5.05, 3.12, 10.23], [9.02, 5.06, 4.52], [2.48, 2.76, 10.1], [9.77, 5.1, 8.94], [5.73, 5.48, 9.61], [10.35, 9.55, 4.93], [10.76, 4.5, 2.7], [4.34, 0.61, 10.19], [7.04, 7.3, 8.66], [0.42, 6.18, 7.98], [10.45, 7.51, 2.28], [4.21, 3.23, 3.97], [1.71, 6.72, 1.75], [9.99, 2.94, 7.33], [3.28, 10.09, 1.22], [8.13, 5.42, 10.73], [0.81, 9.05, 1.01], [11.0, 7.11, 5.2], [8.0, 3.45, 8.99], [6.48, 4.42, 3.74], [1.63, 10.88, 10.69], [1.32, 0.82, 8.48], [1.61, 2.6, 6.71], [10.3, 0.24, 3.23], [6.58, 1.94, 4.6], [5.31, 10.33, 8.41], [5.94, 11.23, 6.07], [11.26, 9.93, 8.87], [7.64, 1.7, 7.0], [8.37, 5.81, 2.22], [5.95, 4.8, 0.85], [0.41, 5.75, 10.59], [7.4, 8.2, 0.95], [7.82, 9.03, 3.3], [1.14, 8.59, 3.58], [9.61, 3.46, 10.91], [1.91, 4.56, 3.58], [0.73, 2.24, 3.37], [8.39, 0.04, 5.06], [4.14, 5.52, 2.64], [8.69, 9.2, 7.92], [3.47, 4.67, 7.87], [3.55, 5.21, 11.15], [6.56, 8.74, 6.54], [1.29, 0.16, 1.93], [10.73, 1.8, 1.16], [5.63, 9.49, 2.1], [5.47, 3.74, 6.18], [8.55, 6.99, 6.41], [10.82, 0.77, 5.75], [5.27, 9.74, 10.82], [6.25, 7.18, 2.95], [1.41, 9.05, 6.11], [9.0, 10.19, 10.57], [8.32, 1.29, 0.33], [6.77, 0.22, 9.95], [4.06, 9.33, 6.32], [8.66, 3.19, 2.18], [4.48, 7.6, 8.98]], "P": [[5.58, 6.69, 8.65], [8.81, 4.38, 9.94], [5.4, 10.88, 9.83], [6.8, 8.48, 2.33]], "Si": [[9.3, 2.45, 0.88], [4.55, 9.19, 0.89], [0.71, 7.89, 2.16], [2.38, 1.37, 7.37], [7.77, 8.04, 7.36], [5.08, 4.64, 10.85], [3.47, 4.68, 3.89], [5.73, 3.31, 4.62], [8.36, 0.31, 10.36], [10.93, 6.32, 9.35], [1.73, 10.37, 0.87], [0.37, 8.56, 5.0], [3.87, 2.15, 9.64], [4.47, 4.94, 6.67], [9.12, 4.57, 2.97], [5.48, 9.89, 6.8], [0.51, 3.81, 3.69], [1.29, 10.67, 9.14], [0.1, 1.09, 2.44], [8.72, 2.24, 8.05], [2.61, 9.89, 6.77], [7.16, 0.88, 5.67], [9.97, 11.15, 4.78]], "Y": [[2.09, 4.75, 9.46], [8.97, 7.34, 4.16], [10.22, 5.41, 6.45], [9.15, 7.07, 0.56]]}}, "density": {"method": "The volume that VASP's r²SCAN+rVV10 gave after the learned potential's quench.", "known_error": "It was 4% from the measured density (root mean square) in 45 oxide glasses and dense films.", "g_per_cm3": 2.66}, "thermal_conductivity": {"method": "Calculated by the harmonic theory of Allen and Feldman, in r²SCAN+rVV10 without spin, by our plane-wave PAW DFT code. That relaxed the cell's atoms again at its volume, to 0.003 eV/Å, and found its force constants by perturbation theory, at 500 eV and Γ. They were interpolated to 4×4×4 wavevectors, with the long-ranged forces of the Born charges. A mode's diffusivity sums its couplings to the others by the heat flux, and we gave that sum's delta function a Gaussian's standard deviation of 1.4 meV, which is four spacings of the lower half of the modes. The modes have Bose–Einstein statistics, and the structure is frozen at every temperature. Anharmonicity, the long free paths of sound waves, any electrons' heat and a film's interfaces are left out.", "known_error": "It usually reads low, and it failed its check on films. For about 55 bulk oxide glasses at room temperature, it gave a median 0.8 of the measured value, and 0.65 to 1.1 for eight in ten. About a quarter of those were measured as diffusivities, which we multiplied by our own heat capacities. For 19 oxide and nitride films the median was 0.8 too, but that range was 0.5 to 1.6, and it predicted the changes between one laboratory's films no better than assuming none. In–Zn and In–Ga–Zn oxides read 0.45 to 0.75, and no oxide of Hf or Zr could be checked. Other temperatures are nearly unchecked, and the cold values can be much lower still, as Si₃N₄'s was at 100 K.", "cautions": ["Some of these results are doubtful; see the notes after them."], "at_300_k_w_per_m_k": 0.821, "along_x_y_and_z_at_300_k_w_per_m_k": [0.858, 0.788, 0.818], "by_temperature_w_per_m_k": {"100 K": 0.425, "150 K": 0.579, "200 K": 0.686, "250 K": 0.763, "300 K": 0.821, "400 K": 0.901, "500 K": 0.952, "600 K": 0.985}, "notes_on_the_results": {"cautions": ["In this cell, some interpolated modes away from Γ are imaginary, and are left out."]}}, "dielectric_response": {"method": "Perturbation theory in r²SCAN+rVV10 by our DFT code, on a shifted 2×2×2 mesh, with the ions' part from the harmonic modes at Γ. One soft mode can dominate that part in a cell.", "known_error": "These weren't themselves checked against measurements. In 356 oxide cells both constants were a median 2% above those of a method in VASP, whose static constant erred by about 25% against measured oxides. That one was 1.6 to 1.8 times too high for five of nine films with much La or Zr, and only 0.4 to 0.6 of the four highest measured constants, those of Nb₂O₅, SrTa₂O₆, LaLuO₃ and a bismuth borate.", "electronic_dielectric_constant": 2.37, "static_dielectric_constant": 5.74, "mean_born_charges_e": {"Al": 2.75, "O": -1.66, "P": 3.52, "Si": 3.22, "Y": 3.48}}, "run_times": ["r²SCAN+rVV10 relaxation, perturbation theory with a field and Allen–Feldman sums in our DFT code (103 atoms): 583 s on 16 vCPUs (AMD EPYC)."]}